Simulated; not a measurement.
{"formula": "ZrSnTe", "space_group": "P4/nmm", "property": "core-level binding energy in X-ray photoemission", "of": {"line": "Sn 3d5/2"}, "method": {"name": "HSE06 without the valence electrons' spin–orbit coupling, with a core electron lifted to the Fermi level on one atom in a supercell of 48 atoms, and the valence electrons relaxed (ΔSCF)", "program": "dft", "known_error": "In our tests without moments, this calculation in HSE06 put 15 measured lines of elements past Ti too low by 0.4 to 2.8 eV, so only differences between one element's crystals should be set against measurements."}, "notes": ["The energies are the calculation's own, with no measured line to set their scale. In the supercell, the DFT code's search for a lower state of the electrons was off. Satellites, vibrations and surfaces are left out."], "structure": {"origin_choice": 2, "cell": {"a": 4.095, "c": 8.785}, "sites": [["Zr", "2c", 0.25, 0.25, 0.2635], ["Sn", "2a", 0.75, 0.25, 0], ["Te", "2c", 0.25, 0.25, 0.6198]], "relaxed_in": "r²SCAN", "starting_structure": "a calculated one from the Materials Project"}, "values": {"binding_energy_from_the_fermi_level_eV": 482.42, "counted_from": "the Fermi level"}, "ground_state": {"method": "r²SCAN", "program": "dft", "energy_above_hull_meV_per_atom": 0, "magnetic_order": "none"}, "notes_on_the_results": {"notes": ["The same calculation in plain r²SCAN gives 484.87 eV. Part of that difference is the core's own, and alike in all of the element's crystals.", "The energies include +0.05 eV, by which a finer search of the k-points moves their zero in the ground state's own functional."]}, "run_times": {"this_property": ["HSE06 single point (6 atoms, 216 k-points): 59 s on 16 vCPUs (AMD EPYC).", "HSE06 ΔSCF core-level binding energy from a ground state and a spin-polarised core-hole run (48 atoms, 3×3×3 k-mesh): 40 min on 32 vCPUs (Intel Xeon).", "r²SCAN single point (6 atoms, 216 k-points): 9 s on 4 vCPUs (AMD EPYC).", "r²SCAN ΔSCF core-level binding energy from a ground state and a spin-polarised core-hole run (48 atoms, 3×3×3 k-mesh): 2.4 min on 16 vCPUs (AMD EPYC).", "Together these used 22 vCPU-hours."]}}